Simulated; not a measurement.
{"material": "amorphous Lu₀.₇Ga₀.₃O₁.₀₉N₀.₂₇ on Si", "family": "amorphous insulators on silicon, germanium and other cubic channels", "design": {"channel": "Si", "host": "Lu", "guest": "Ga", "share": 0.3, "nitrogen": 0.2}, "what": "one periodic stack of amorphous Lu₀.₇Ga₀.₃O₁.₀₉N₀.₂₇ and Si(001), with two interfaces", "formula": "Ga15Lu35N16O67Si88", "method": "A stack is periodic, with two abrupt interfaces on Si(001), and has no native oxide, interlayer, hydrogen or fixed charge. The insulator has just enough extra anions to take the electrons of the faces' cut bonds. The insulator was melted and quenched between the faces by the learned potential PET-MAD, with every mass set to 25 u, under restraints that keep the channel whole, its back bonds free of anions, the anions apart and the film unpolarised. Then r²SCAN relaxed it for up to about eight steps at one k-point, with the channel's inner planes held, and lined up the two sides by the potentials at their atoms. The insulator's edges are medians over 6 cells of the glass alone, which PET-MAD quenched and r²SCAN relaxed. They are from PBE0 with 1/ε∞ of exact exchange, in one snapshot of PET-MAD's zero-point and 300 K vibrations. The channel's edges are HSE06's at r²SCAN's lattice, with the valence edge raised as spin–orbit coupling raises r²SCAN's. The code is our DFT code, but for the channel's lattice and spin–orbit shift and the glass's ε∞, which are VASP's.", "check_against_measurements": {"summary": "This method failed its check, against internal photoemission from one group on 12 channels and photoemission from seven groups on silicon. Between channels, a change in the insulator's conduction edge over the channel's valence edge was 0.68 eV off (root mean square), where 0.5 was allowed and predicting no change gives 0.70. A change of insulator was 0.69 eV off for electrons, against 0.64, and 0.87 for holes, against 0.92. Without silica, both were about twice as far off as predicting no change. Against internal photoemission, the conduction edges of insulators other than silica lay 0.5 eV too low on silicon, on average, and 0.5 eV too high on germanium. Barriers for holes were 0.7 eV too high on average, and Al₂O₃'s and HfO₂'s on silicon 0.9 to 2.3 eV too high. Nine of the alloy channels weren't compared, SiGe among them. The channel's gap, which the barrier for electrons subtracts, is unchecked, as are the density, the permittivity and the bonds.", "properties": {}}, "caveats": ["The potential feels no long-range field, and it sets where the ions near the interface end up, and so the interface's dipole. Melting eight pairs again in r²SCAN moved their mean barriers by up to 0.7 eV, and the standard errors leave that out.", "A stack has a gap if r²SCAN gives it over 0.3 eV at its one k-point. The others are averaged in, and the mean is unsound if they are the majority.", "By our own rule, a cell is partly crystallised if its cations' strongest Bragg peak is over half a perfect crystal's. Glassy ones have 0.15 to 0.4 of it, and some lie between.", "The hybrid's gaps of these glasses can miss those of real films by about 2 eV either way. Silica's is 9.9 eV against a measured 8.9 (Afanas'ev and Stesmans, 2000)."], "against_photoemission": "This very pair wasn't compared. In the check's Lu₂O₃ on Si, the insulator's conduction edge over the channel's valence edge is 0.32 eV below one group's measured value, and the barrier for holes is 0.57 eV above what follows from that group's gap of the insulator. Nitrogen moves the valence edge, and this design may miss by another amount.", "this_stack": {"electron_barrier_ev": 0.699, "hole_barrier_ev": 2.376, "r2scan_gap_at_one_k_point_ev": 1.024}, "mean_of_all_stacks": {"electron_barrier_ev": 1.0, "hole_barrier_ev": 2.075, "percent_with_a_gap": 60.0}, "partly_crystallised": false, "strongest_bragg_peak_of_the_cations": 0.203, "mean_atom_of_the_channel_faces": {"bonds_to_insulator_anions": 2.0, "bonds_to_insulator_cations": 0.0, "bonds_along_the_face": 0.0, "share_with_under_four_bonds": 0.0}, "largest_force_left_ev_angstrom": 0.058, "quench_ps": 14.1, "structure_from_learned_potential": {"lattice_angstrom": [[10.88, 0.0, 0.0], [0.0, 10.88, 0.0], [0.0, 0.0, 31.095]], "sites_fractional": [["Si", 0.0098, 0.998, 0.4392], ["Si", 0.2185, 0.2124, 0.4458], ["Si", 0.0222, 0.5216, 0.4422], ["Si", 0.2262, 0.7402, 0.4386], ["Si", 0.5489, 0.9987, 0.4376], ["Si", 0.7245, 0.2355, 0.4423], ["Si", 0.5121, 0.5191, 0.4374], ["Si", 0.7264, 0.7168, 0.4327], ["Si", 0.1282, 0.3702, 0.4004], ["Si", 0.3772, 0.1135, 0.4012], ["Si", 0.1203, 0.8714, 0.392], ["Si", 0.3694, 0.6274, 0.3955], ["Si", 0.6231, 0.3757, 0.3955], ["Si", 0.8725, 0.1254, 0.3987], ["Si", 0.6337, 0.865, 0.3886], ["Si", 0.8784, 0.6133, 0.3935], ["Si", 0.9989, 0.2508, 0.3534], ["Si", 0.2516, 0.9994, 0.3517], ["Si", 0.9951, 0.7469, 0.3494], ["Si", 0.2488, 0.4958, 0.3523], ["Si", 0.4952, 0.2467, 0.3532], ["Si", 0.7554, 0.0032, 0.3498], ["Si", 0.4937, 0.7477, 0.3493], ["Si", 0.749, 0.4944, 0.3499], ["Si", 0.125, 0.125, 0.3061], ["Si", 0.375, 0.375, 0.3061], ["Si", 0.125, 0.625, 0.3061], ["Si", 0.375, 0.875, 0.3061], ["Si", 0.625, 0.125, 0.3061], ["Si", 0.875, 0.375, 0.3061], ["Si", 0.625, 0.625, 0.3061], ["Si", 0.875, 0.875, 0.3061], ["Si", 0.0, 0.0, 0.2624], ["Si", 0.25, 0.25, 0.2624], ["Si", 0.0, 0.5, 0.2624], ["Si", 0.25, 0.75, 0.2624], ["Si", 0.5, 0.0, 0.2624], ["Si", 0.75, 0.25, 0.2624], ["Si", 0.5, 0.5, 0.2624], ["Si", 0.75, 0.75, 0.2624], ["Si", 0.125, 0.375, 0.2187], ["Si", 0.375, 0.125, 0.2187], ["Si", 0.125, 0.875, 0.2187], ["Si", 0.375, 0.625, 0.2187], ["Si", 0.625, 0.375, 0.2187], ["Si", 0.875, 0.125, 0.2187], ["Si", 0.625, 0.875, 0.2187], ["Si", 0.875, 0.625, 0.2187], ["Si", 0.0, 0.25, 0.1749], ["Si", 0.25, 0.0, 0.1749], ["Si", 0.0, 0.75, 0.1749], ["Si", 0.25, 0.5, 0.1749], ["Si", 0.5, 0.25, 0.1749], ["Si", 0.75, 0.0, 0.1749], ["Si", 0.5, 0.75, 0.1749], ["Si", 0.75, 0.5, 0.1749], ["Si", 0.125, 0.125, 0.1312], ["Si", 0.375, 0.375, 0.1312], ["Si", 0.125, 0.625, 0.1312], ["Si", 0.375, 0.875, 0.1312], ["Si", 0.625, 0.125, 0.1312], ["Si", 0.875, 0.375, 0.1312], ["Si", 0.625, 0.625, 0.1312], ["Si", 0.875, 0.875, 0.1312], ["Si", 0.0029, 0.9992, 0.0848], ["Si", 0.2484, 0.2477, 0.0864], ["Si", 0.9976, 0.5011, 0.0881], ["Si", 0.2462, 0.7518, 0.0865], ["Si", 0.4989, 0.0009, 0.0886], ["Si", 0.7405, 0.2607, 0.0872], ["Si", 0.4977, 0.5017, 0.0853], ["Si", 0.7496, 0.7517, 0.0871], ["Si", 0.1192, 0.3744, 0.0442], ["Si", 0.3685, 0.112, 0.0436], ["Si", 0.1313, 0.8752, 0.0378], ["Si", 0.3659, 0.6225, 0.0427], ["Si", 0.6186, 0.3841, 0.0373], ["Si", 0.8692, 0.1339, 0.0474], ["Si", 0.6244, 0.8797, 0.0445], ["Si", 0.8729, 0.6251, 0.0435], ["Si", 0.9663, 0.2757, 0.0026], ["Si", 0.2867, 0.966, 0.9903], ["Si", 0.0197, 0.7236, 0.9995], ["Si", 0.2214, 0.5119, 0.9983], ["Si", 0.5053, 0.2233, 0.0022], ["Si", 0.73, 0.037, 0.0025], ["Si", 0.4828, 0.7632, 0.0033], ["Si", 0.7703, 0.4951, 0.9927], ["O", 0.4287, 0.6756, 0.895], ["Lu", 0.9429, 0.7039, 0.5103], ["O", 0.9756, 0.4103, 0.7149], ["O", 0.619, 0.9005, 0.8123], ["O", 0.3943, 0.038, 0.6497], ["O", 0.2242, 0.035, 0.9487], ["O", 0.8564, 0.7025, 0.8487], ["O", 0.6382, 0.8156, 0.9038], ["Lu", 0.8112, 0.9012, 0.8342], ["O", 0.016, 0.2739, 0.8019], ["O", 0.1267, 0.7266, 0.7413], ["O", 0.7551, 0.2863, 0.4911], ["Lu", 0.5292, 0.7327, 0.7903], ["N", 0.8257, 0.3974, 0.5768], ["Lu", 0.6125, 0.7604, 0.5225], ["O", 0.5213, 0.4321, 0.8808], ["O", 0.4764, 0.5727, 0.7508], ["Lu", 0.8238, 0.5565, 0.8017], ["O", 0.7983, 0.9901, 0.9586], ["Lu", 0.7733, 0.8151, 0.6147], ["Ga", 0.1385, 0.1886, 0.541], ["Lu", 0.0039, 0.9966, 0.6525], ["O", 0.6646, 0.9651, 0.6606], ["Lu", 0.2457, 0.7686, 0.6855], ["N", 0.9722, 0.2205, 0.541], ["Lu", 0.1264, 0.9031, 0.7729], ["N", 0.257, 0.2268, 0.4997], ["Lu", 0.9066, 0.134, 0.7704], ["Lu", 0.5232, 0.4324, 0.8019], ["Lu", 0.1944, 0.2421, 0.8268], ["O", 0.2591, 0.418, 0.5831], ["Lu", 0.5443, 0.035, 0.5964], ["Lu", 0.6515, 0.2863, 0.5687], ["O", 0.608, 0.7954, 0.7304], ["O", 0.3876, 0.9596, 0.8798], ["Ga", 0.9961, 0.2738, 0.6816], ["O", 0.3198, 0.2925, 0.6697], ["O", 0.2532, 0.4388, 0.9539], ["O", 0.2525, 0.9443, 0.72], ["O", 0.1994, 0.5738, 0.6727], ["O", 0.577, 0.6886, 0.9728], ["Lu", 0.3884, 0.3691, 0.5328], ["O", 0.0269, 0.5438, 0.787], ["N", 0.7965, 0.6874, 0.5576], ["O", 0.4478, 0.45, 0.4766], ["O", 0.2328, 0.0572, 0.8119], ["N", 0.3983, 0.8648, 0.9719], ["Ga", 0.2285, 0.287, 0.6198], ["O", 0.7752, 0.7795, 0.4769], ["O", 0.7358, 0.3768, 0.8083], ["Ga", 0.8897, 0.3696, 0.5176], ["N", 0.177, 0.1376, 0.5979], ["O", 0.1506, 0.5952, 0.8736], ["Lu", 0.1228, 0.5465, 0.6096], ["Lu", 0.3391, 0.4597, 0.7145], ["O", 0.437, 0.6788, 0.5472], ["O", 0.5503, 0.1997, 0.8207], ["Lu", 0.436, 0.9875, 0.8127], ["O", 0.2261, 0.3304, 0.7568], ["O", 0.4577, 0.0572, 0.7458], ["O", 0.9655, 0.9374, 0.4847], ["Lu", 0.1796, 0.9776, 0.8772], ["O", 0.6102, 0.8557, 0.5811], ["Ga", 0.5111, 0.3163, 0.6711], ["O", 0.6312, 0.1189, 0.452], ["Ga", 0.4614, 0.8373, 0.9129], ["N", 0.7336, 0.118, 0.7318], ["O", 0.1277, 0.8191, 0.8374], ["O", 0.9468, 0.5992, 0.6364], ["O", 0.8697, 0.3826, 0.9875], ["O", 0.8303, 0.1085, 0.8351], ["O", 0.1018, 0.1583, 0.8825], ["Ga", 0.2703, 0.993, 0.6093], ["O", 0.6298, 0.5969, 0.8249], ["O", 0.4755, 0.184, 0.5475], ["Lu", 0.3215, 0.5074, 0.8887], ["Lu", 0.2121, 0.2357, 0.9377], ["Lu", 0.2858, 0.1398, 0.7157], ["Ga", 0.9286, 0.272, 0.599], ["Lu", 0.382, 0.0519, 0.5081], ["O", 0.4818, 0.4871, 0.6652], ["N", 0.4986, 0.3197, 0.7339], ["O", 0.1135, 0.1037, 0.4505], ["O", 0.3542, 0.8093, 0.7961], ["O", 0.6121, 0.6286, 0.4545], ["N", 0.1336, 0.6999, 0.5566], ["Lu", 0.2012, 0.6467, 0.8084], ["Lu", 0.9018, 0.1136, 0.9067], ["O", 0.0659, 0.3517, 0.6321], ["O", 0.2785, 0.813, 0.4802], ["O", 0.7113, 0.0962, 0.565], ["N", 0.1613, 0.877, 0.636], ["O", 0.3102, 0.291, 0.8805], ["Lu", 0.9735, 0.622, 0.7057], ["Lu", 0.0117, 0.7279, 0.8865], ["O", 0.1142, 0.6437, 0.4538], ["O", 0.4369, 0.7418, 0.6677], ["O", 0.755, 0.5647, 0.9463], ["O", 0.6837, 0.6289, 0.6362], ["Ga", 0.7187, 0.2358, 0.8392], ["N", 0.9552, 0.5036, 0.4908], ["Lu", 0.6115, 0.6158, 0.7009], ["O", 0.0142, 0.2126, 0.9583], ["Ga", 0.7265, 0.1403, 0.6689], ["O", 0.8971, 0.845, 0.6788], ["O", 0.0714, 0.1432, 0.7123], ["O", 0.7094, 0.2188, 0.898], ["Ga", 0.5813, 0.1795, 0.7526], ["O", 0.9508, 0.7576, 0.9541], ["O", 0.1238, 0.6217, 0.9854], ["Ga", 0.0673, 0.826, 0.5883], ["Lu", 0.4904, 0.9198, 0.6927], ["Lu", 0.7741, 0.9026, 0.7264], ["O", 0.5327, 0.44, 0.5726], ["Lu", 0.8721, 0.0417, 0.5356], ["Ga", 0.0659, 0.3929, 0.7644], ["O", 0.961, 0.9348, 0.8862], ["N", 0.6072, 0.2229, 0.6362], ["O", 0.7946, 0.6188, 0.737], ["O", 0.5268, 0.9296, 0.4841], ["Ga", 0.8134, 0.5591, 0.5969], ["Lu", 0.5007, 0.6032, 0.6073], ["Lu", 0.7475, 0.7904, 0.9583], ["Lu", 0.5104, 0.2472, 0.8954], ["N", 0.9311, 0.9291, 0.589], ["Ga", 0.2952, 0.7748, 0.5395], ["O", 0.4286, 0.2455, 0.9576], ["N", 0.9209, 0.9373, 0.7746], ["Lu", 0.613, 0.6044, 0.8952], ["N", 0.3477, 0.9351, 0.5601], ["O", 0.619, 0.1303, 0.9887], ["O", 0.3353, 0.5018, 0.8188], ["N", 0.889, 0.1757, 0.6484]]}, "structure_after_r2scan": {"lattice_angstrom": [[10.88, 0.0, 0.0], [0.0, 10.88, 0.0], [0.0, 0.0, 31.095]], "sites_fractional": [["Si", 0.0156, 0.0025, 0.4387], ["Si", 0.2259, 0.2132, 0.4464], ["Si", 0.0221, 0.5202, 0.4398], ["Si", 0.2319, 0.7306, 0.4345], ["Si", 0.5507, 0.0006, 0.4367], ["Si", 0.7344, 0.2327, 0.4406], ["Si", 0.5151, 0.5201, 0.437], ["Si", 0.7303, 0.7176, 0.4318], ["Si", 0.1318, 0.3682, 0.4002], ["Si", 0.3801, 0.1136, 0.4011], ["Si", 0.1245, 0.872, 0.3924], ["Si", 0.3737, 0.6214, 0.3927], ["Si", 0.6269, 0.3747, 0.3963], ["Si", 0.8765, 0.1226, 0.3969], ["Si", 0.6352, 0.8653, 0.3882], ["Si", 0.8796, 0.6127, 0.392], ["Si", 0.0012, 0.2508, 0.3526], ["Si", 0.2528, 0.0003, 0.3513], ["Si", 0.9968, 0.7489, 0.3493], ["Si", 0.2484, 0.4938, 0.3509], ["Si", 0.4976, 0.2477, 0.3532], ["Si", 0.7559, 0.0027, 0.3491], ["Si", 0.4953, 0.7481, 0.3486], ["Si", 0.7484, 0.4945, 0.3494], ["Si", 0.125, 0.125, 0.3061], ["Si", 0.375, 0.375, 0.3061], ["Si", 0.125, 0.625, 0.3061], ["Si", 0.375, 0.875, 0.3061], ["Si", 0.625, 0.125, 0.3061], ["Si", 0.875, 0.375, 0.3061], ["Si", 0.625, 0.625, 0.3061], ["Si", 0.875, 0.875, 0.3061], ["Si", 0.0, 0.0, 0.2624], ["Si", 0.25, 0.25, 0.2624], ["Si", 0.0, 0.5, 0.2624], ["Si", 0.25, 0.75, 0.2624], ["Si", 0.5, 0.0, 0.2624], ["Si", 0.75, 0.25, 0.2624], ["Si", 0.5, 0.5, 0.2624], ["Si", 0.75, 0.75, 0.2624], ["Si", 0.125, 0.375, 0.2187], ["Si", 0.375, 0.125, 0.2187], ["Si", 0.125, 0.875, 0.2187], ["Si", 0.375, 0.625, 0.2187], ["Si", 0.625, 0.375, 0.2187], ["Si", 0.875, 0.125, 0.2187], ["Si", 0.625, 0.875, 0.2187], ["Si", 0.875, 0.625, 0.2187], ["Si", 0.0, 0.25, 0.1749], ["Si", 0.25, 0.0, 0.1749], ["Si", 0.0, 0.75, 0.1749], ["Si", 0.25, 0.5, 0.1749], ["Si", 0.5, 0.25, 0.1749], ["Si", 0.75, 0.0, 0.1749], ["Si", 0.5, 0.75, 0.1749], ["Si", 0.75, 0.5, 0.1749], ["Si", 0.125, 0.125, 0.1312], ["Si", 0.375, 0.375, 0.1312], ["Si", 0.125, 0.625, 0.1312], ["Si", 0.375, 0.875, 0.1312], ["Si", 0.625, 0.125, 0.1312], ["Si", 0.875, 0.375, 0.1312], ["Si", 0.625, 0.625, 0.1312], ["Si", 0.875, 0.875, 0.1312], ["Si", 0.0032, 0.0, 0.0848], ["Si", 0.2494, 0.2477, 0.0866], ["Si", 0.9979, 0.5018, 0.0884], ["Si", 0.246, 0.7529, 0.0864], ["Si", 0.4994, 0.0011, 0.0885], ["Si", 0.7414, 0.2611, 0.0873], ["Si", 0.4983, 0.5022, 0.0853], ["Si", 0.7494, 0.7529, 0.087], ["Si", 0.123, 0.3778, 0.0446], ["Si", 0.3704, 0.1143, 0.0433], ["Si", 0.1324, 0.8785, 0.0372], ["Si", 0.3686, 0.6263, 0.0426], ["Si", 0.6225, 0.3865, 0.0372], ["Si", 0.8725, 0.1372, 0.0471], ["Si", 0.6268, 0.8825, 0.0437], ["Si", 0.8744, 0.627, 0.0437], ["Si", 0.9709, 0.281, 0.0031], ["Si", 0.289, 0.9704, 0.9901], ["Si", 0.0206, 0.7264, 0.9997], ["Si", 0.2227, 0.5185, 0.999], ["Si", 0.5098, 0.226, 0.0032], ["Si", 0.7331, 0.0429, 0.0018], ["Si", 0.4845, 0.7662, 0.0021], ["Si", 0.7758, 0.4969, 0.9929], ["O", 0.4321, 0.6895, 0.8931], ["Lu", 0.9521, 0.7043, 0.51], ["O", 0.9837, 0.4304, 0.7158], ["O", 0.6382, 0.92, 0.812], ["O", 0.4258, 0.0248, 0.6399], ["O", 0.23, 0.0417, 0.9481], ["O", 0.8721, 0.7206, 0.8482], ["O", 0.643, 0.8258, 0.9047], ["Lu", 0.8285, 0.9186, 0.8343], ["O", 0.0218, 0.3021, 0.8056], ["O", 0.143, 0.7473, 0.7426], ["O", 0.7792, 0.279, 0.4881], ["Lu", 0.5485, 0.7516, 0.7914], ["N", 0.8461, 0.4089, 0.5773], ["Lu", 0.6263, 0.7722, 0.5234], ["O", 0.5282, 0.4443, 0.8819], ["O", 0.4889, 0.5908, 0.7528], ["Lu", 0.8338, 0.5716, 0.8032], ["O", 0.8022, 0.9955, 0.9581], ["Lu", 0.7938, 0.8284, 0.6144], ["Ga", 0.1576, 0.1822, 0.5438], ["Lu", 0.0258, 0.0062, 0.6531], ["O", 0.6833, 0.9857, 0.6625], ["Lu", 0.2618, 0.7844, 0.6868], ["N", 0.9925, 0.2252, 0.5427], ["Lu", 0.1398, 0.9242, 0.7722], ["N", 0.2707, 0.2301, 0.4999], ["Lu", 0.9232, 0.1544, 0.7726], ["Lu", 0.5319, 0.4498, 0.8043], ["Lu", 0.2044, 0.2706, 0.829], ["O", 0.2795, 0.4328, 0.5882], ["Lu", 0.5842, 0.0622, 0.6009], ["Lu", 0.6651, 0.3157, 0.5755], ["O", 0.6234, 0.8154, 0.7306], ["O", 0.399, 0.9785, 0.8801], ["Ga", 0.0101, 0.291, 0.6841], ["O", 0.3322, 0.2987, 0.6756], ["O", 0.2579, 0.448, 0.9542], ["O", 0.2666, 0.9694, 0.718], ["O", 0.2148, 0.5898, 0.675], ["O", 0.5759, 0.6906, 0.9705], ["Lu", 0.3967, 0.3753, 0.5347], ["O", 0.0373, 0.5695, 0.7869], ["N", 0.8093, 0.6976, 0.5584], ["O", 0.4502, 0.4593, 0.478], ["O", 0.2515, 0.0903, 0.8067], ["N", 0.3988, 0.8683, 0.9712], ["Ga", 0.2433, 0.2987, 0.6243], ["O", 0.7819, 0.7787, 0.4758], ["O", 0.7448, 0.3914, 0.8107], ["Ga", 0.9056, 0.3693, 0.5176], ["N", 0.1944, 0.1485, 0.6027], ["O", 0.1605, 0.6129, 0.8737], ["Lu", 0.1329, 0.5589, 0.6128], ["Lu", 0.348, 0.4799, 0.7178], ["O", 0.4482, 0.7109, 0.553], ["O", 0.5654, 0.2071, 0.8236], ["Lu", 0.4551, 0.0076, 0.814], ["O", 0.2302, 0.3533, 0.7585], ["O", 0.4746, 0.0746, 0.7467], ["O", 0.9685, 0.9437, 0.484], ["Lu", 0.1916, 0.9986, 0.8771], ["O", 0.6523, 0.8981, 0.5732], ["Ga", 0.5195, 0.3276, 0.6782], ["O", 0.6336, 0.1218, 0.4507], ["Ga", 0.4665, 0.8499, 0.9128], ["N", 0.75, 0.1399, 0.7351], ["O", 0.1449, 0.8403, 0.8372], ["O", 0.9548, 0.6134, 0.6387], ["O", 0.8745, 0.3847, 0.9851], ["O", 0.8463, 0.1246, 0.838], ["O", 0.1124, 0.1763, 0.8825], ["Ga", 0.2854, 0.9986, 0.6077], ["O", 0.6416, 0.6122, 0.827], ["O", 0.493, 0.1963, 0.5523], ["Lu", 0.3274, 0.5202, 0.8903], ["Lu", 0.2227, 0.2461, 0.9397], ["Lu", 0.2906, 0.1667, 0.7289], ["Ga", 0.9422, 0.2762, 0.5998], ["Lu", 0.4007, 0.0675, 0.5107], ["O", 0.4911, 0.497, 0.6686], ["N", 0.5059, 0.3349, 0.7402], ["O", 0.1154, 0.1108, 0.4509], ["O", 0.3744, 0.8298, 0.7958], ["O", 0.6152, 0.6307, 0.4525], ["N", 0.1357, 0.7016, 0.5552], ["Lu", 0.2146, 0.6666, 0.8095], ["Lu", 0.9115, 0.124, 0.9095], ["O", 0.0807, 0.365, 0.6341], ["O", 0.2975, 0.7864, 0.4761], ["O", 0.7462, 0.1392, 0.5714], ["N", 0.1778, 0.8796, 0.6352], ["O", 0.3221, 0.3041, 0.8826], ["Lu", 0.9809, 0.6478, 0.7077], ["Lu", 0.0234, 0.7469, 0.8873], ["O", 0.1153, 0.6409, 0.4496], ["O", 0.4528, 0.7533, 0.6707], ["O", 0.7596, 0.569, 0.9468], ["O", 0.6872, 0.6436, 0.6349], ["Ga", 0.7338, 0.2514, 0.8423], ["N", 0.958, 0.506, 0.4889], ["Lu", 0.6206, 0.6355, 0.7011], ["O", 0.0251, 0.2189, 0.9593], ["Ga", 0.7469, 0.1646, 0.6733], ["O", 0.9132, 0.8547, 0.6805], ["O", 0.0808, 0.1642, 0.719], ["O", 0.7216, 0.2337, 0.9007], ["Ga", 0.597, 0.1972, 0.7568], ["O", 0.9519, 0.7639, 0.9544], ["O", 0.1229, 0.6243, 0.9842], ["Ga", 0.0888, 0.8419, 0.5847], ["Lu", 0.5006, 0.9395, 0.6941], ["Lu", 0.7874, 0.9236, 0.7266], ["O", 0.5409, 0.4614, 0.5708], ["Lu", 0.8816, 0.0524, 0.5365], ["Ga", 0.0705, 0.4159, 0.766], ["O", 0.9792, 0.9498, 0.8875], ["N", 0.6237, 0.2469, 0.642], ["O", 0.8024, 0.6342, 0.7387], ["O", 0.5312, 0.9335, 0.4837], ["Ga", 0.8264, 0.5706, 0.598], ["Lu", 0.4984, 0.6111, 0.61], ["Lu", 0.7503, 0.7956, 0.9596], ["Lu", 0.5211, 0.2584, 0.8974], ["N", 0.9502, 0.9433, 0.5897], ["Ga", 0.2945, 0.7783, 0.5355], ["O", 0.4326, 0.2529, 0.9587], ["N", 0.9356, 0.9555, 0.7753], ["Lu", 0.6167, 0.6151, 0.8976], ["N", 0.2967, 0.9502, 0.5498], ["O", 0.6202, 0.1322, 0.9866], ["O", 0.3391, 0.5092, 0.8198], ["N", 0.9082, 0.1876, 0.6512]]}, "definitions": "The barrier for holes is the channel's valence edge less the insulator's, and that for electrons is the insulator's conduction edge less the channel's. By our own rule, the glass's valence edge passes over one filled level for every 20 anions, which in oxides usually puts it 0.2 to 0.7 eV under the highest, and with nitrogen can put it further. Its conduction edge passes over up to as many empty levels that are spread over fewer than ten atoms.", "run_times": ["r²SCAN and HSE06 on the channel's crystal in our DFT code (8 atoms): 26 s on 16 vCPUs (Intel Xeon).", "melt, quench and vibrations of the glass with PET-MAD, 6 runs (111 atoms): 1,173 to 3,582 s each on 4 vCPUs (AMD EPYC, Intel Xeon).", "r²SCAN relaxation of the glass in our DFT code, 6 runs (111 atoms): 244 to 624 s each on 16 vCPUs (AMD EPYC, Intel Xeon).", "levels of the glass in our DFT code, once with HSE06 and twice with dielectric-dependent PBE0, 6 runs (111 atoms): 825 to 2,469 s each on 16 vCPUs (Intel Xeon).", "melt and quench of the insulator on the channel with PET-MAD, 10 runs (221 atoms): 645 to 1,424 s each on 16 vCPUs (AMD EPYC, Intel Xeon).", "r²SCAN relaxation of the stack in our DFT code, 10 runs (221 atoms): 198 to 545 s each on 16 vCPUs (AMD EPYC, Intel Xeon)."]}